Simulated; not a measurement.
{"formula": "CuScS2", "space_group": "P3m1", "property": "point defect", "of": {"defect": "P on S's site", "site": ["S", "1c", "2/3", "1/3", 0.1401]}, "method": {"name": "HSE06 supercell at one k-point, with the atoms held where r²SCAN left them after a search in PBEsol, and corrected for its size", "program": "VASP 6.6.1, with our DFT code for the band gap and the permittivities, and pydefect 0.10.1 for the correction", "known_error": "Only two deep acceptors' levels were checked, which were 0.06 and 0.13 eV deeper than measured."}, "notes": ["Only the nearest neighbours are listed, so longer bonds may be left out.", "The remaining notes are on the crystal's structure and ground state.", "r²SCAN puts Cu's and Ag's filled d levels too high, so such a compound's gap is typically 0.6 to 1.1 eV too narrow, and can close."], "caution": "Some of these results are doubtful; see the notes after them.", "values": {"host_band_gap_eV": 1.89, "stable_charges": [0, -1], "transition_levels": [{"charges": "0/-1", "above_valence_band_eV": null, "below_conduction_band_eV": null}]}, "structure": {"cell": {"a": 3.735, "c": 5.997}, "sites": [["Cu", "1a", 0, 0, 0], ["Sc", "1b", "1/3", "2/3", 0.3989], ["S", "1a", 0, 0, 0.6232], ["S", "1c", "2/3", "1/3", 0.1401]], "relaxed_in": "r²SCAN", "starting_structure": "a measured one from the Crystallography Open Database"}, "ground_state": {"method": "r²SCAN", "program": "our DFT code", "energy_above_hull_meV_per_atom": 0, "magnetic_order": "none"}, "notes_on_the_results": {"notes": ["Charges from +1 to −1 were calculated, in a supercell of 48 atoms whose images lie 9.6 Å apart. There, at one mean-value k-point, away from Γ, VASP relaxed eight defect structures with PBEsol, and then, with r²SCAN, the best at each charge that the defect held. A relaxation stops, often at its first step in the second functional, once it is predicted to gain under 4 meV more in the first or 8 meV in the second, and that gain is counted. One that runs out of steps may have up to 50 meV left. The size correction (after Kumagai and Oba) uses a static permittivity of 12 to 21 by axis. Of two sites it is on the one that is lowest at a charge of −1, by 1.01 eV in PBEsol. Its other charges were started only there, and on another site its levels may differ.", "VASP then ran HSE06 on three of the defect's structures and on the perfect cell, with the atoms held. Those are the states that were stable in r²SCAN or might become so, and the hybrid hasn't tested any other charge. The valence-band top is the perfect cell's highest level, moved by r²SCAN's step from its k-point to the true top, and the gap of 1.9 eV is HSE06's by our DFT code.", "A carrier is widely spread in the hybrid. In so small a cell its exchange with itself and the size correction then make its level too deep, so that isn't settled. In our tests such acceptors came out 0.15 to 0.35 eV deeper than measured.", "A charge of +1 isn't counted, since its last carriers are probably the band's own, which only so small a cell holds near the defect.", "As the Fermi level rises through the gap, the defect's charge seems to go from +1 to 0, then −1. (+1/0) isn't settled, and came out 0.03 eV above the valence-band top and 1.86 eV below the conduction-band bottom. (0/−1) isn't settled, and came out 0.36 eV above the valence-band top and 1.53 eV below the conduction-band bottom.", "Counting from the valence-band top, the study from r²SCAN's energies, in the same gap, has (0/−1) at 0.08 eV.", "At a charge of −1, it has 3 Cu at 2.24 Å and 3 Sc at 2.59 Å, where S had 3 Cu at 2.31 Å and 3 Sc at 2.66 Å. At a charge of 0, with one unpaired electron and 42% of the atoms' spin on one P and three Cu, it has 3 Cu at 2.23 Å and 3 Sc at 2.64 Å, where S had 3 Cu at 2.31 Å and 3 Sc at 2.66 Å. At a charge of +1, it has 3 Cu at 2.23 Å and 3 Sc at 2.67 Å, where S had 3 Cu at 2.31 Å and 3 Sc at 2.66 Å.", "At a charge of +1 and 0 a carrier has a wide orbital, which in so small a cell gains up to 0.15 eV too much by exchange with itself, so it may be bound that much less."]}, "run_times": {"this_property": ["Our DFT code, r²SCAN single point (4 atoms, 144 k-points): 5 s on 4 vCPUs (AMD EPYC).", "Our DFT code, HSE06 single point with band energies (4 atoms, 243 k-points, bands at 2 k-points): 26 s on 16 vCPUs (AMD EPYC).", "Our DFT code, r²SCAN single point with band energies (4 atoms, 288 k-points, bands at 4 k-points): 6 s on 4 vCPUs (AMD EPYC).", "Our DFT code, r²SCAN DFPT Γ-point phonons, permittivity and Born charges with their ground state (4 atoms, 243 k-points, further k-points of its own for the field's response): 38 s on 4 vCPUs (AMD EPYC).", "pydefect, finite-size charge corrections, 10 runs: 2 to 3 s each on 4 vCPUs, summing to 23 s.", "Its runs, timed or not, include those on the perfect crystal, and the semilocal search for the defect's structures."]}}